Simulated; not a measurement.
{"formula": "Sn2MoO6", "space_group": "P4_2/mnm", "property": "thermal expansion", "method": {"name": "harmonic phonons by finite displacements in r²SCAN+U", "program": "Our DFT code for the forces and phonopy 4.13 for the interpolation, with our own scripts for the force constants and sums", "known_error": "In our tests of r²SCAN, 11 of 136 crystals with a measured structure had an imaginary mode, and in 7 crystals whose lowest mode was at 20i to 73i cm⁻¹, VASP's lay within 9 cm⁻¹ of it."}, "notes": ["Its magnetic state has less symmetry than its space group, as has any distortion that comes with it, which can split modes, and where it makes two kinds of one named point, the softer is listed.", "The values leave out spin–orbit coupling.", "The remaining notes are on the crystal's structure and ground state.", "The gap in r²SCAN+U may be too narrow, but a U on Mo or W can also open a gap in a crystal that is really a metal.", "r²SCAN+U can choose the wrong magnetic order, or give one to a crystal that really has none."], "caution": "Some of these results are doubtful; see the notes after them.", "values": {"mean_linear_expansion_at_300_K_1e-6_per_K": null}, "structure": {"cell": {"a": 4.725, "c": 9.626}, "sites": [["Sn", "4e", 0, 0, 0.3329], ["Mo", "2a", 0, 0, 0], ["O", "4f", 0.3011, 0.3011, 0], ["O", "8j", 0.3061, 0.3061, 0.3344]], "relaxed_in": "r²SCAN+U (U = 2.7 eV on Mo)", "starting_structure": "a calculated one from the Alexandria database"}, "ground_state": {"method": "r²SCAN+U", "program": "our DFT code", "energy_above_hull_meV_per_atom": 17, "magnetic_order": "antiferromagnetic"}, "notes_on_the_results": {"notes": ["No expansion was calculated, since the quasi-harmonic approximation needs every phonon to be real.", "There are imaginary modes at 8 of the 8 wavevectors that were calculated. The lowest calculated mode is 230i cm⁻¹ at Γ. It has 86% of its kinetic energy on O and 14% on Sn. O moves furthest. So the crystal would distort at 0 K, unless zero-point motion prevents it. Heat can make such a structure stable, which harmonic phonons can't show."]}, "run_times": {"this_property": ["Our DFT code, r²SCAN+U single point, 132 runs (spin-polarised): from 39 s (36 atoms, 64 k-points) to 5.0 min (72 atoms, 32 k-points) on 16 vCPUs, summing to 4.1 h.", "Our DFT code, PBEsol+U single point, 2 runs (36 atoms, 24 k-points, spin-polarised): 27 to 31 s each on 4 vCPUs (AMD EPYC).", "Our DFT code, PBEsol+U single point (36 atoms, 90 k-points, spin-polarised): 28 s on 16 vCPUs (AMD EPYC).", "Our DFT code, PBEsol+U search for the lowest filling of the orbitals (36 atoms, 12 k-points, spin-polarised, light settings): 2.5 min on 4 vCPUs (AMD EPYC).", "Our DFT code, PBEsol+U relaxation (36 atoms, 24 k-points, spin-polarised, 5 steps): 18 s on 16 vCPUs (AMD EPYC).", "Our DFT code, PBEsol+U single point with band energies, 2 runs (36 atoms, 90 k-points, spin-polarised): 39 s (bands at 15 k-points) and 87 s (bands at 59 k-points) on 16 vCPUs (AMD EPYC).", "Our DFT code, PBEsol+U DFPT permittivity and Born charges with their ground state (36 atoms, 60 k-points, 240-point k-mesh for the field's response in a reduced basis, spin-polarised): 9.8 min on 32 vCPUs (AMD EPYC).", "phonopy, phonon spectrum and thermal properties from given force constants (18 atoms): 8 s on 4 vCPUs (Intel Xeon).", "phonopy, phonon density of states from given force constants (18 atoms): 3 s on 4 vCPUs (Intel Xeon).", "Together these used 72 vCPU-hours."]}}